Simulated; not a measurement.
{"formula": "Mg2In2Sn3", "space_group": "Cmmm", "property": "orbital make-up of the electronic states", "method": {"name": "r²SCAN, with Löwdin's projections of the states", "program": "our DFT code", "known_error": "In our tests on 61 crystals, our DFT code and VASP agreed within 0.05 eV on a centre and 1 point on a share nine times in ten, but another choice of orbitals often changes a share by 10 to 60% of itself, and typically moves a centre by 0.1 eV, or by 0.3 for an early metal's d and 0.7 for a metal's p."}, "notes": ["Our DFT code projects the states on free atoms' orbitals, made orthogonal by Löwdin's method, and our own script averages over energy, so counts and shares are approximate.", "A shell's centre is the mean energy of the middle 80% of its filled states, over all its element's atoms, and its marks are the means around their 10% and 90% points. Its count includes its share of the bonds, so a formally empty shell has one too.", "Energies are from the Fermi level, and states are counted down to −17 eV. A shell may have gaps between its marks, so its centre is a mean and needn't be a level. Weight in a distant band can pull a mark far out, and the centre too.", "Densities of states are of both spins, and are converged to about 5%, except beside narrow peaks and in dips. Those at the Fermi level are averaged over about 0.1 eV, so beside a steep edge they take in its tail.", "The rest of the states lies in shells that aren't named, such as most elements' outer s, or in no orbital, as between the atoms. Most metals' empty p shells aren't projected on, so their neighbours' counts and shares take in part of that weight.", "These states are calculated without spin–orbit coupling, which would split In 5p and Sn 5p.", "The remaining notes are on the crystal's structure and ground state.", "r²SCAN puts grey tin, the reference for Sn, about 0.1 eV per atom too far below white tin, the metal (against the real difference in Mehl et al., arXiv:2010.07168). So a metal's formation energy can be about 0.1 eV too high for each Sn atom, as our fit to measured intermetallics also finds, with a wide scatter. That changes its energy above the hull only where elemental Sn is a competing phase."], "structure": {"cell": {"a": 4.446, "b": 24.134, "c": 3.271}, "sites": [["Mg", "4i", 0, 0.1446, 0], ["In", "4j", 0, 0.2916, 0.5], ["Sn", "2a", 0, 0, 0], ["Sn", "4j", 0, 0.4236, 0.5]], "relaxed_in": "r²SCAN", "starting_structure": "a calculated one from the Alexandria database"}, "values": {"filled_shells": {"In 5s": {"electrons_per_atom": 1.3, "centre_eV": -5.24, "lower_mark_eV": -8.4, "upper_mark_eV": -1.3}, "In 5p": {"electrons_per_atom": 2.3, "centre_eV": -3.07, "lower_mark_eV": -7.3, "upper_mark_eV": -0.5}, "Sn 5s": {"electrons_per_atom": 1.7, "centre_eV": -6.66, "lower_mark_eV": -10.0, "upper_mark_eV": -1.8}, "Sn 5p": {"electrons_per_atom": 2.6, "centre_eV": -3.25, "lower_mark_eV": -8.1, "upper_mark_eV": -0.6}}, "states_at_the_fermi_level_per_eV_per_atom": 0.43, "mean_states_per_eV_per_atom_in_ranges_from_the_fermi_level": {"−1.5 to 0 eV": 0.44, "−0.3 to 0 eV": 0.45, "0 to 0.3 eV": 0.41, "0 to 1.5 eV": 0.45}, "shares_at_the_fermi_level_percent": {"Sn 5p": 45, "In 5p": 28, "Sn 5s": 8, "In 5s": 7, "the rest": 13}, "states_at_the_fermi_level_per_eV_per_atom_of_its_element": {"In 5s": 0.097, "In 5p": 0.42, "Sn 5s": 0.079, "Sn 5p": 0.44}}, "ground_state": {"method": "r²SCAN", "program": "our DFT code", "energy_above_hull_meV_per_atom": 144, "magnetic_order": "none"}, "notes_on_the_results": {"notes": ["Within 1.5 eV of the Fermi level the density of states, per eV and atom and averaged over about 0.1 eV, is highest (0.50) at the upper end of that range. Within 1.5 eV of the Fermi level it is lowest (0.40) at +0.20 eV."]}, "run_times": {"this_property": ["Our DFT code, r²SCAN single point with density of states (7 atoms, 704 k-points, 4,500-point k-mesh for the density of states): 35 s on 16 vCPUs (AMD EPYC)."]}}